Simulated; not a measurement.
{"formula": "LiMnFeF6", "space_group": "P321", "property": "magnetic ordering temperature, exchange couplings and magnons", "method": {"name": "r²SCAN+U (U = 1.7 eV on Mn and 2.5 eV on Fe) fit to collinear orders' energies, with a classical Monte Carlo", "program": "The DFT code and UppASD 6.0.2", "known_error": "On oxides and fluorides with a U it was mostly too low, and came within a quarter of the measured ordering temperature for 7 of 9 in our first test but only 1 of 11 in a second, where it gave 0.1 to 2 times the measured one, and it was far too high for a ferromagnetic iodide."}, "notes": ["The couplings are from the energies of collinear orders, with the relaxed crystal held. 24 runs were made, in cells of up to 54 atoms. The k-meshes have 16 to 36 points.", "The Curie–Weiss temperature is much rougher than an ordering temperature, and can have the wrong sign where couplings compete.", "A coupling's neighbours are the number of such pairs that an atom of its first site has, on average.", "With the same couplings, quantum spins S would have mean-field and Curie–Weiss temperatures (S + 1)/S times as large as these classical ones.", "With a U the couplings and magnons may still be too strong. Classical spins order too low, which can hide that in the temperature.", "The remaining notes are on the crystal's structure and ground state.", "In our tests on five chlorides and bromides, the gap in r²SCAN with a U was up to 1.5 eV too narrow. We have tested no fluoride, whose gap may be several eV too narrow.", "r²SCAN+U can choose the wrong magnetic order, or give one to a crystal that really has none."], "values": {"curie_temperature_K": 224, "mean_field_temperature_K": 322, "curie_weiss_temperature_K": -361, "model_keeps_the_order": true, "magnon_bandwidth_meV": 35, "mean_spins_with_what_they_induce_μB": {"Mn": 5.0, "Fe": 5.0}, "chief_couplings": [{"pair": "Mn–Fe", "distance_Å": 3.72, "neighbours": 2, "spins": "opposed", "J_meV": -15.8}, {"pair": "Mn–Fe", "distance_Å": 3.72, "neighbours": 2, "spins": "opposed", "J_meV": -14.4}, {"pair": "Mn–Fe", "distance_Å": 3.72, "neighbours": 2, "spins": "opposed", "J_meV": -13.7}, {"pair": "Mn–Fe", "distance_Å": 6.23, "neighbours": 2, "spins": "opposed", "J_meV": -0.18}, {"pair": "Fe–Fe", "distance_Å": 4.66, "neighbours": 2, "spins": "parallel", "J_meV": -0.8}, {"pair": "Fe–Fe", "distance_Å": 5.16, "neighbours": 4, "spins": "parallel", "J_meV": -0.38}, {"pair": "Fe–Fe", "distance_Å": 6.6, "neighbours": 2, "spins": "parallel", "J_meV": -0.44}, {"pair": "Fe–Fe", "distance_Å": 6.95, "neighbours": 4, "spins": "parallel", "J_meV": -0.5}, {"pair": "Mn–Mn", "distance_Å": 5.32, "neighbours": 2, "spins": "parallel", "J_meV": -0.5}, {"pair": "Mn–Mn", "distance_Å": 6.72, "neighbours": 4, "spins": "parallel", "J_meV": -0.39}, {"pair": "Mn–Mn", "distance_Å": 7.07, "neighbours": 2, "spins": "parallel", "J_meV": -0.7}]}, "measured": ["Measured: Curie temperature 112.7 K (β, ferrimagnet; ordering of 2d sublattice, 1a Fe unsplit to 4.2 K, Mössbauer spectroscopy)."], "structure": {"cell": {"a": 8.654, "c": 4.657}, "sites": [["Li", "1a", 0, 0, 0], ["Li", "2d", "1/3", "2/3", 0.4955], ["Mn", "3e", 0.6453, 0, 0], ["Fe", "3f", 0.3119, 0, 0.5], ["F", "6g", 0.1101, 0.221, 0.2409], ["F", "6g", 0.1092, 0.5331, 0.2703], ["F", "6g", 0.2176, 0.4389, 0.7246]], "relaxed_in": "r²SCAN+U (U = 1.7 eV on Mn and 2.5 eV on Fe)", "starting_structure": "a calculated one from the Materials Project"}, "ground_state": {"method": "r²SCAN+U", "program": "dft", "energy_above_hull_meV_per_atom": 0, "magnetic_order": "ferrimagnetic"}, "notes_on_the_results": {"notes": ["They are fitted to E = −Σ J e·e over pairs of unit vectors, so a positive J favours parallel spins. There are 16 couplings, out to 7.1 Å, which take in those of longer bonds. Of the couplings, 5 are too small to tell from none, and taken as none. The fit has no separate term for 4 bonds within that reach, the shortest at 6.60 Å, so their couplings are either missing or taken in by others. The fit misses the energies by 0.21 meV per spin, where those energies span 88 meV per spin.", "All of one atom's couplings add up to: Mn +84.3, Fe +82.1 meV. In such a sum each counts as positive where it favours this order. In the model, parallel spins lie 88 meV per spin above this order, with the structure held.", "In the model this order is stable against every small turn, so no spiral, canting or other order lies lower.", "The magnons are from linear spin-wave theory without anisotropy, and long waves travel at 11 km/s."]}, "run_times": {"this_property": ["r²SCAN+U single point, 2 runs (27 atoms, 36 k-points, spin-polarised): 29 to 35 s each on 4 vCPUs (AMD EPYC).", "r²SCAN+U single point, 22 runs (spin-polarised): from 12 s (27 atoms, 36 k-points) to 32 s (54 atoms, 16 k-points) on 16 vCPUs (AMD EPYC), summing to 7.6 min.", "UppASD, classical Heisenberg Monte Carlo temperature scan with the model's ground state and spin waves (6 spins and 54 couplings per cell, supercells of some thousands of spins): 27 s on 16 vCPUs (AMD EPYC).", "Together these used 2.2 vCPU-hours."]}}